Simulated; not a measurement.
{"formula": "MgMnGeO4", "space_group": "Imma", "property": "altermagnetism and spin splitting", "method": {"name": "r²SCAN+U (U = 1.7 eV on Mn)", "program": "dft", "known_error": "Its classing of a given order agreed with a second analysis for all 137 antiferromagnets in our tests, so it is as sure as the calculated order and structure."}, "notes": ["The remaining notes are on the crystal's structure and ground state.", "In our tests on oxides of divalent Mn or Ni, the gap in r²SCAN with a U was mostly too narrow, by up to 1.8 eV.", "r²SCAN+U can choose the wrong magnetic order, or give one to a crystal that really has none."], "caution": "The crystal's structure or ground state is in some doubt; see the notes after the results.", "structure": {"cell": {"a": 5.942, "b": 5.936, "c": 8.698}, "sites": [["Mg", "4e", 0, 0.25, 0.642], ["Mn", "4c", 0.25, 0.25, 0.25], ["Ge", "4a", 0, 0, 0], ["O", "8h", 0, 0.0019, 0.2122], ["O", "8i", 0.2214, 0.25, -0.0016]], "relaxed_in": "r²SCAN+U (U = 1.7 eV on Mn)", "starting_structure": "a guess, made by putting other elements into a known structure and scaling its cell"}, "values": {"is_altermagnet": false, "largest_spin_moment_within_a_sphere_μB": 4.17, "best_other_order_less_best_altermagnet_meV_per_magnetic_atom": -3.8}, "ground_state": {"method": "r²SCAN+U", "program": "dft", "energy_above_hull_meV_per_atom": 95, "magnetic_order": "antiferromagnetic"}, "notes_on_the_results": {"notes": ["In the calculated order, spins are opposed in all of the Mn–Mn pairs at 2.97 Å. The real crystal's pattern can be another.", "It isn't an altermagnet, since a translation takes one spin's atoms to the other's, which makes the two spins' bands the same at every k-point. Of the orders that were searched, the best altermagnet lies 3.8 meV per Mn higher. That compares the best order of each sort on the structure and k-points of the search's rougher runs, and so leaves out what each gains by relaxing.", "The remaining notes are on the crystal's structure and ground state.", "Another structure of this formula, one from the Materials Project in space group Pnma, lies 91 meV per atom below the crystal."]}}